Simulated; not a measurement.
{"material": "amorphous Y₀.₇Tb₀.₃O₁.₀₉N₀.₂₇ on 4H-SiC", "family": "amorphous insulators on GaN and silicon carbide", "design": {"channel": "4H-SiC", "host": "Y", "guest": "Tb", "share": 0.3, "nitrogen": 0.2}, "what": "one periodic stack of amorphous Y₀.₇Tb₀.₃O₁.₀₉N₀.₂₇ and 4H-SiC(0001), with two interfaces", "formula": "Tb12Y28C120H24N14O51Si120", "method": "Quenched from the melt with the learned potential PET-MAD, and partly relaxed in r²SCAN (our DFT code) with the channel's inner planes held. The barriers use this stack's line-up, HSE06 edges for the channel, and dielectric-dependent PBE0 edges for the vibrating glass. The channel is two mirrored halves, whose backs are capped with hydrogen and face each other across a gap.", "check_against_measurements": {"summary": "Barriers for holes were compared with 18 photoemission values from three groups, mostly of simple oxides on GaN. A change of insulator within one group's values was 0.63 eV off, against 1.03 eV for predicting no change, but among the metal oxides alone it was hardly better than predicting no change. Barriers for electrons failed the same check (1.6 eV off, no better than no change), and oxynitrides, the interface's own dipole and the other properties are unchecked.", "properties": {"barrier for holes": {"bar": "missed, with an error in a change of 0.63 eV, where 0.5 was allowed and predicting no change gives 1.03", "least_change_taken_as_resolved": "0.65 eV"}}, "failed": {"barrier for electrons": "an error in a change of 1.63 eV, against a bar of 0.50 and 1.60 for predicting no change"}}, "known_limit": "Against 12 measured cases on GaN and SiC, ten of this method's conduction edges were within about 0.8 eV, as often high as low. MgO's was about 3 eV too low, and that of an oxide of Al and Ti 1.5 eV too high. So a change in the barrier for electrons between insulators was no better than predicting none. Where our DFT code holds a lanthanide's 4f shell in the core, it uses pslibrary's PAW files with an added f projector. That projector was set by agreement with VASP, so a repeat in VASP isn't wholly independent.", "caveats": ["The learned potential treated Tb as Y. DFT has Tb with its 4f shell in the core, so the edges leave out any 4f levels.", "By our own rule, a cell is partly crystallised if its cations' strongest Bragg peak is over half a perfect crystal's. Glassy ones have 0.15 to 0.4 of it, and some lie between.", "The hybrid's gaps of these glasses can miss those of real films by about 2 eV either way. Silica's is 9.9 eV against a measured 8.9 (Afanas'ev and Stesmans, 2000), and MgO's barriers on GaN are 2.3 eV for holes and 0.1 for electrons, against a measured 1.2 and 2.8 (Supardan and colleagues, 2019)."], "quench_ps": 13.8, "partly_crystallised": false, "strongest_bragg_peak_of_the_cations": 0.376, "barriers_ev": {"electrons": 1.455, "holes": -0.752}, "r2scan_gap_at_one_k_point_ev": 0.081, "largest_force_left_ev_angstrom": 0.474, "structure_from_learned_potential": {"lattice_angstrom": [[9.228, 5.328, 0.0], [-9.228, 5.328, 0.0], [0.0, 0.0, 47.737]], "sites_fractional": [["Si", 0.9997, 0.5062, 0.5747], ["Si", 0.1653, 0.834, 0.5775], ["Si", 0.9983, 0.0013, 0.569], ["Si", 0.1693, 0.3373, 0.5706], ["Si", 0.3233, 0.6595, 0.5748], ["Si", 0.3357, 0.1678, 0.5765], ["Si", 0.4993, 0.5023, 0.5737], ["Si", 0.6674, 0.8369, 0.5758], ["Si", 0.5027, 0.0044, 0.5766], ["Si", 0.6639, 0.3373, 0.5746], ["Si", 0.832, 0.6685, 0.5672], ["Si", 0.8441, 0.1741, 0.5778], ["C", 0.1643, 0.6694, 0.561], ["C", 0.3336, 0.0011, 0.5624], ["C", 0.1675, 0.1666, 0.5616], ["C", 0.335, 0.5019, 0.5594], ["C", 0.4973, 0.832, 0.563], ["C", 0.4975, 0.3342, 0.5608], ["C", 0.6665, 0.6705, 0.5606], ["C", 0.8326, 0.0031, 0.5613], ["C", 0.6721, 0.171, 0.5627], ["C", 0.8327, 0.502, 0.5605], ["C", 0.0002, 0.8355, 0.5605], ["C", 0.0022, 0.3396, 0.561], ["Si", 0.167, 0.6676, 0.5218], ["Si", 0.3342, 0.0001, 0.5225], ["Si", 0.1674, 0.1669, 0.5208], ["Si", 0.3332, 0.5003, 0.5206], ["Si", 0.4989, 0.8333, 0.5225], ["Si", 0.4991, 0.3324, 0.5216], ["Si", 0.666, 0.6672, 0.5206], ["Si", 0.8324, 0.0009, 0.5212], ["Si", 0.6674, 0.1671, 0.5225], ["Si", 0.8332, 0.4996, 0.5206], ["Si", 0.0008, 0.8339, 0.5202], ["Si", 0.0002, 0.3347, 0.5214], ["C", 0.1667, 0.5, 0.5083], ["C", 0.3333, 0.8333, 0.5083], ["C", 0.1667, 1.0, 0.5083], ["C", 0.3333, 0.3333, 0.5083], ["C", 0.5, 0.6667, 0.5083], ["C", 0.5, 0.1667, 0.5083], ["C", 0.6667, 0.5, 0.5083], ["C", 0.8333, 0.8333, 0.5083], ["C", 0.6667, 1.0, 0.5083], ["C", 0.8333, 0.3333, 0.5083], ["C", 0.0, 0.6667, 0.5083], ["C", 0.0, 0.1667, 0.5083], ["Si", 0.1667, 0.5, 0.4686], ["Si", 0.3333, 0.8333, 0.4686], ["Si", 0.1667, 1.0, 0.4686], ["Si", 0.3333, 0.3333, 0.4686], ["Si", 0.5, 0.6667, 0.4686], ["Si", 0.5, 0.1667, 0.4686], ["Si", 0.6667, 0.5, 0.4686], ["Si", 0.8333, 0.8333, 0.4686], ["Si", 0.6667, 1.0, 0.4686], ["Si", 0.8333, 0.3333, 0.4686], ["Si", 0.0, 0.6667, 0.4686], ["Si", 0.0, 0.1667, 0.4686], ["C", 0.1667, 0.6667, 0.4554], ["C", 0.3333, 0.0, 0.4554], ["C", 0.1667, 0.1667, 0.4554], ["C", 0.3333, 0.5, 0.4554], ["C", 0.5, 0.8333, 0.4554], ["C", 0.5, 0.3333, 0.4554], ["C", 0.6667, 0.6667, 0.4554], ["C", 0.8333, 0.0, 0.4554], ["C", 0.6667, 0.1667, 0.4554], ["C", 0.8333, 0.5, 0.4554], ["C", 0.0, 0.8333, 0.4554], ["C", 0.0, 0.3333, 0.4554], ["Si", 0.1667, 0.6667, 0.4158], ["Si", 0.3333, 0.0, 0.4158], ["Si", 0.1667, 0.1667, 0.4158], ["Si", 0.3333, 0.5, 0.4158], ["Si", 0.5, 0.8333, 0.4158], ["Si", 0.5, 0.3333, 0.4158], ["Si", 0.6667, 0.6667, 0.4158], ["Si", 0.8333, 0.0, 0.4158], ["Si", 0.6667, 0.1667, 0.4158], ["Si", 0.8333, 0.5, 0.4158], ["Si", 0.0, 0.8333, 0.4158], ["Si", 0.0, 0.3333, 0.4158], ["C", 1.0, 0.5, 0.4028], ["C", 0.1667, 0.8333, 0.4028], ["C", 0.0, 0.0, 0.4028], ["C", 0.1667, 0.3333, 0.4028], ["C", 0.3333, 0.6667, 0.4028], ["C", 0.3333, 0.1667, 0.4028], ["C", 0.5, 0.5, 0.4028], ["C", 0.6667, 0.8333, 0.4028], ["C", 0.5, 1.0, 0.4028], ["C", 0.6667, 0.3333, 0.4028], ["C", 0.8333, 0.6667, 0.4028], ["C", 0.8333, 0.1667, 0.4028], ["Si", 1.0, 0.5, 0.3631], ["Si", 0.1667, 0.8333, 0.3631], ["Si", 0.0, 0.0, 0.3631], ["Si", 0.1667, 0.3333, 0.3631], ["Si", 0.3333, 0.6667, 0.3631], ["Si", 0.3333, 0.1667, 0.3631], ["Si", 0.5, 0.5, 0.3631], ["Si", 0.6667, 0.8333, 0.3631], ["Si", 0.5, 1.0, 0.3631], ["Si", 0.6667, 0.3333, 0.3631], ["Si", 0.8333, 0.6667, 0.3631], ["Si", 0.8333, 0.1667, 0.3631], ["C", 0.1667, 0.6667, 0.3499], ["C", 0.3333, 0.0, 0.3499], ["C", 0.1667, 0.1667, 0.3499], ["C", 0.3333, 0.5, 0.3499], ["C", 0.5, 0.8333, 0.3499], ["C", 0.5, 0.3333, 0.3499], ["C", 0.6667, 0.6667, 0.3499], ["C", 0.8333, 0.0, 0.3499], ["C", 0.6667, 0.1667, 0.3499], ["C", 0.8333, 0.5, 0.3499], ["C", 0.0, 0.8333, 0.3499], ["C", 0.0, 0.3333, 0.3499], ["H", 0.1667, 0.6667, 0.3275], ["H", 0.3333, 0.0, 0.3275], ["H", 0.1667, 0.1667, 0.3275], ["H", 0.3333, 0.5, 0.3275], ["H", 0.5, 0.8333, 0.3275], ["H", 0.5, 0.3333, 0.3275], ["H", 0.6667, 0.6667, 0.3275], ["H", 0.8333, 0.0, 0.3275], ["H", 0.6667, 0.1667, 0.3275], ["H", 0.8333, 0.5, 0.3275], ["H", 0.0, 0.8333, 0.3275], ["H", 0.0, 0.3333, 0.3275], ["Si", 0.0056, 0.5036, 0.9962], ["Si", 0.1652, 0.836, 0.9997], ["Si", 0.9962, 0.0051, 0.9998], ["Si", 0.1738, 0.3373, 0.9991], ["Si", 0.3372, 0.6747, 0.9983], ["Si", 0.3328, 0.1692, 0.0082], ["Si", 0.5044, 0.5102, 0.9989], ["Si", 0.6711, 0.8392, 0.9995], ["Si", 0.5033, 0.0042, 0.9975], ["Si", 0.6626, 0.335, 0.9983], ["Si", 0.8371, 0.6726, 0.9976], ["Si", 0.8349, 0.1754, 0.0004], ["C", 0.1688, 0.6708, 0.0122], ["C", 0.3357, 0.0027, 0.0126], ["C", 0.1659, 0.1683, 0.0138], ["C", 0.3368, 0.5069, 0.0125], ["C", 0.5025, 0.8386, 0.0123], ["C", 0.4991, 0.3387, 0.013], ["C", 0.6707, 0.6714, 0.0129], ["C", 0.8335, 0.006, 0.0138], ["C", 0.6642, 0.1708, 0.0128], ["C", 0.8342, 0.502, 0.0109], ["C", 0.9999, 0.8385, 0.0128], ["C", 0.0064, 0.3387, 0.0126], ["Si", 0.1665, 0.6668, 0.0519], ["Si", 0.3337, 0.999, 0.0532], ["Si", 0.1653, 0.1669, 0.0537], ["Si", 0.3339, 0.5022, 0.0522], ["Si", 0.5006, 0.8343, 0.052], ["Si", 0.501, 0.3353, 0.0533], ["Si", 0.6676, 0.6677, 0.0522], ["Si", 0.8329, 0.0006, 0.0527], ["Si", 0.6663, 0.1673, 0.0522], ["Si", 0.834, 0.5002, 0.0513], ["Si", 0.9995, 0.8333, 0.0524], ["Si", 0.0015, 0.3351, 0.052], ["C", 0.1667, 0.5, 0.0658], ["C", 0.3333, 0.8333, 0.0658], ["C", 0.1667, 1.0, 0.0658], ["C", 0.3333, 0.3333, 0.0658], ["C", 0.5, 0.6667, 0.0658], ["C", 0.5, 0.1667, 0.0658], ["C", 0.6667, 0.5, 0.0658], ["C", 0.8333, 0.8333, 0.0658], ["C", 0.6667, 1.0, 0.0658], ["C", 0.8333, 0.3333, 0.0658], ["C", 0.0, 0.6667, 0.0658], ["C", 0.0, 0.1667, 0.0658], ["Si", 0.1667, 0.5, 0.1055], ["Si", 0.3333, 0.8333, 0.1055], ["Si", 0.1667, 1.0, 0.1055], ["Si", 0.3333, 0.3333, 0.1055], ["Si", 0.5, 0.6667, 0.1055], ["Si", 0.5, 0.1667, 0.1055], ["Si", 0.6667, 0.5, 0.1055], ["Si", 0.8333, 0.8333, 0.1055], ["Si", 0.6667, 1.0, 0.1055], ["Si", 0.8333, 0.3333, 0.1055], ["Si", 0.0, 0.6667, 0.1055], ["Si", 0.0, 0.1667, 0.1055], ["C", 0.1667, 0.6667, 0.1187], ["C", 0.3333, 0.0, 0.1187], ["C", 0.1667, 0.1667, 0.1187], ["C", 0.3333, 0.5, 0.1187], ["C", 0.5, 0.8333, 0.1187], ["C", 0.5, 0.3333, 0.1187], ["C", 0.6667, 0.6667, 0.1187], ["C", 0.8333, 0.0, 0.1187], ["C", 0.6667, 0.1667, 0.1187], ["C", 0.8333, 0.5, 0.1187], ["C", 0.0, 0.8333, 0.1187], ["C", 0.0, 0.3333, 0.1187], ["Si", 0.1667, 0.6667, 0.1582], ["Si", 0.3333, 0.0, 0.1582], ["Si", 0.1667, 0.1667, 0.1582], ["Si", 0.3333, 0.5, 0.1582], ["Si", 0.5, 0.8333, 0.1582], ["Si", 0.5, 0.3333, 0.1582], ["Si", 0.6667, 0.6667, 0.1582], ["Si", 0.8333, 0.0, 0.1582], ["Si", 0.6667, 0.1667, 0.1582], ["Si", 0.8333, 0.5, 0.1582], ["Si", 0.0, 0.8333, 0.1582], ["Si", 0.0, 0.3333, 0.1582], ["C", 1.0, 0.5, 0.1713], ["C", 0.1667, 0.8333, 0.1713], ["C", 0.0, 0.0, 0.1713], ["C", 0.1667, 0.3333, 0.1713], ["C", 0.3333, 0.6667, 0.1713], ["C", 0.3333, 0.1667, 0.1713], ["C", 0.5, 0.5, 0.1713], ["C", 0.6667, 0.8333, 0.1713], ["C", 0.5, 1.0, 0.1713], ["C", 0.6667, 0.3333, 0.1713], ["C", 0.8333, 0.6667, 0.1713], ["C", 0.8333, 0.1667, 0.1713], ["Si", 1.0, 0.5, 0.211], ["Si", 0.1667, 0.8333, 0.211], ["Si", 0.0, 0.0, 0.211], ["Si", 0.1667, 0.3333, 0.211], ["Si", 0.3333, 0.6667, 0.211], ["Si", 0.3333, 0.1667, 0.211], ["Si", 0.5, 0.5, 0.211], ["Si", 0.6667, 0.8333, 0.211], ["Si", 0.5, 1.0, 0.211], ["Si", 0.6667, 0.3333, 0.211], ["Si", 0.8333, 0.6667, 0.211], ["Si", 0.8333, 0.1667, 0.211], ["C", 0.1667, 0.6667, 0.2242], ["C", 0.3333, 0.0, 0.2242], ["C", 0.1667, 0.1667, 0.2242], ["C", 0.3333, 0.5, 0.2242], ["C", 0.5, 0.8333, 0.2242], ["C", 0.5, 0.3333, 0.2242], ["C", 0.6667, 0.6667, 0.2242], ["C", 0.8333, 0.0, 0.2242], ["C", 0.6667, 0.1667, 0.2242], ["C", 0.8333, 0.5, 0.2242], ["C", 0.0, 0.8333, 0.2242], ["C", 0.0, 0.3333, 0.2242], ["H", 0.1667, 0.6667, 0.2466], ["H", 0.3333, 0.0, 0.2466], ["H", 0.1667, 0.1667, 0.2466], ["H", 0.3333, 0.5, 0.2466], ["H", 0.5, 0.8333, 0.2466], ["H", 0.5, 0.3333, 0.2466], ["H", 0.6667, 0.6667, 0.2466], ["H", 0.8333, 0.0, 0.2466], ["H", 0.6667, 0.1667, 0.2466], ["H", 0.8333, 0.5, 0.2466], ["H", 0.0, 0.8333, 0.2466], ["H", 0.0, 0.3333, 0.2466], ["O", 0.9939, 0.0203, 0.9662], ["Y", 0.2007, 0.5814, 0.8146], ["Y", 0.407, 0.7834, 0.7584], ["O", 0.1467, 0.8427, 0.6761], ["N", 0.5065, 0.0046, 0.7359], ["O", 0.685, 0.7119, 0.8623], ["Y", 0.7069, 0.6724, 0.6802], ["O", 0.5485, 0.2565, 0.9005], ["Y", 0.327, 0.0652, 0.8833], ["O", 0.6365, 0.0943, 0.8079], ["O", 0.6522, 0.8361, 0.6677], ["N", 0.1606, 0.7447, 0.8411], ["N", 0.0673, 0.5, 0.6676], ["Y", 0.3227, 0.9786, 0.6414], ["O", 0.7514, 0.3512, 0.8518], ["O", 0.8508, 0.8188, 0.7149], ["O", 0.292, 0.6167, 0.6078], ["Y", 0.2229, 0.6952, 0.6914], ["N", 0.404, 0.6966, 0.7155], ["O", 0.2075, 0.8586, 0.91], ["O", 0.3396, 0.6785, 0.9638], ["O", 0.5728, 0.7385, 0.7765], ["O", 0.6339, 0.3297, 0.9645], ["Y", 0.3547, 0.077, 0.7594], ["Tb", 0.1902, 0.4864, 0.9395], ["N", 0.4486, 0.5139, 0.6641], ["O", 0.4166, 0.1329, 0.8381], ["N", 0.4974, 0.5073, 0.9049], ["O", 0.7931, 0.6224, 0.7787], ["O", 0.4309, 0.7058, 0.8319], ["Y", 0.5612, 0.9511, 0.6927], ["O", 0.3356, 0.1761, 0.6103], ["Y", 0.0832, 0.6657, 0.8846], ["Tb", 0.0674, 0.909, 0.9372], ["Y", 0.4385, 0.9303, 0.8298], ["O", 0.4878, 0.9971, 0.9638], ["O", 0.2613, 0.6277, 0.9022], ["Y", 0.2855, 0.2647, 0.8292], ["N", 0.8779, 0.1838, 0.6126], ["Tb", 0.4965, 0.3651, 0.6396], ["Y", 0.6471, 0.3376, 0.7024], ["O", 0.8189, 0.0785, 0.8556], ["O", 0.5924, 0.51, 0.7183], ["O", 0.893, 0.85, 0.8223], ["Y", 0.1188, 0.9052, 0.8181], ["Y", 0.8914, 0.9299, 0.8652], ["Y", 0.1117, 0.2144, 0.7646], ["Y", 0.7066, 0.167, 0.7602], ["O", 0.8884, 0.125, 0.773], ["Y", 0.6563, 0.6849, 0.8159], ["O", 0.5594, 0.2634, 0.7678], ["O", 0.6633, 0.3575, 0.608], ["O", 0.6782, 0.8412, 0.6092], ["Tb", 0.8132, 0.0344, 0.9365], ["O", 0.7402, 0.4908, 0.6643], ["N", 0.8562, 0.5772, 0.9039], ["N", 0.7658, 0.1398, 0.6745], ["O", 0.6807, 0.8441, 0.9658], ["Tb", 0.6618, 0.4804, 0.876], ["O", 0.2242, 0.1279, 0.7927], ["O", 0.5033, 0.5212, 0.6069], ["O", 0.201, 0.3295, 0.9658], ["O", 0.8958, 0.8164, 0.654], ["O", 0.8281, 0.1859, 0.9672], ["Y", 0.9798, 0.668, 0.6441], ["O", 0.152, 0.3454, 0.7266], ["Tb", 0.3689, 0.4767, 0.7079], ["O", 0.1663, 0.6205, 0.7708], ["O", 0.8498, 0.3668, 0.7938], ["Tb", 0.6904, 0.1642, 0.8778], ["Tb", 0.4392, 0.3206, 0.9343], ["O", 0.5338, 0.4476, 0.8286], ["Y", 0.6941, 0.2113, 0.6379], ["N", 0.1401, 0.3437, 0.8122], ["Tb", 0.8188, 0.3978, 0.9355], ["Y", 0.8891, 0.2061, 0.8162], ["Y", 0.9675, 0.3014, 0.6983], ["Tb", 0.0957, 0.4019, 0.6306], ["O", 0.5171, 0.5149, 0.9651], ["N", 0.8345, 0.3632, 0.728], ["O", 0.9851, 0.5011, 0.6086], ["Y", 0.6811, 0.6842, 0.9331], ["O", 0.3859, 0.8248, 0.6603], ["O", 0.4696, 0.9609, 0.8786], ["O", 0.3158, 0.9061, 0.7897], ["O", 0.5109, 0.0178, 0.6106], ["Y", 0.6235, 0.3055, 0.813], ["Tb", 0.9285, 0.5283, 0.7636], ["Y", 0.4065, 0.852, 0.928], ["O", 0.8929, 0.9031, 0.913], ["O", 0.8367, 0.2268, 0.9123], ["Y", 0.0587, 0.9758, 0.6963], ["O", 0.1402, 0.0544, 0.8553], ["N", 0.0197, 0.5031, 0.961], ["Y", 0.8465, 0.0048, 0.6468], ["N", 0.1384, 0.8256, 0.6116], ["O", 0.0423, 0.1447, 0.6716], ["O", 0.1846, 0.0847, 0.7334], ["Tb", 0.7032, 0.6942, 0.7481], ["O", 0.2465, 0.124, 0.922], ["Y", 0.4803, 0.6988, 0.6377], ["O", 0.5977, 0.8393, 0.9135], ["O", 0.8498, 0.6919, 0.9638], ["N", 0.4996, 0.1788, 0.6652], ["Y", 0.4774, 0.6798, 0.8792]]}, "structure_after_r2scan": {"lattice_angstrom": [[9.228, 5.328, 0.0], [-9.228, 5.328, 0.0], [0.0, 0.0, 47.737]], "sites_fractional": [["Si", 0.9982, 0.5036, 0.5747], ["Si", 0.162, 0.8303, 0.5776], ["Si", 0.9968, 0.9987, 0.5689], ["Si", 0.1671, 0.3352, 0.5689], ["Si", 0.3224, 0.6573, 0.5751], ["Si", 0.3349, 0.1645, 0.5768], ["Si", 0.4989, 0.4986, 0.5742], ["Si", 0.6656, 0.8332, 0.5758], ["Si", 0.5006, 0.0004, 0.5765], ["Si", 0.663, 0.3336, 0.5749], ["Si", 0.8314, 0.6662, 0.5671], ["Si", 0.8425, 0.169, 0.5779], ["C", 0.1633, 0.6668, 0.5611], ["C", 0.3316, 0.9981, 0.5626], ["C", 0.1667, 0.1651, 0.5619], ["C", 0.335, 0.5, 0.5597], ["C", 0.4959, 0.8293, 0.563], ["C", 0.4968, 0.3315, 0.5611], ["C", 0.6651, 0.6672, 0.5608], ["C", 0.8303, 0.9994, 0.5612], ["C", 0.6703, 0.1676, 0.5628], ["C", 0.8312, 0.4992, 0.5606], ["C", 0.999, 0.8335, 0.5604], ["C", 0.9991, 0.3362, 0.5609], ["Si", 0.167, 0.6674, 0.522], ["Si", 0.3339, 0.9994, 0.5228], ["Si", 0.1669, 0.1665, 0.5209], ["Si", 0.3333, 0.4999, 0.5207], ["Si", 0.4986, 0.8327, 0.5227], ["Si", 0.4991, 0.3318, 0.5219], ["Si", 0.6658, 0.6665, 0.5208], ["Si", 0.8319, 0.9999, 0.5213], ["Si", 0.6672, 0.1665, 0.5228], ["Si", 0.833, 0.4994, 0.5208], ["Si", 0.0002, 0.8335, 0.5203], ["Si", 0.9999, 0.3344, 0.5213], ["C", 0.1667, 0.5, 0.5083], ["C", 0.3333, 0.8333, 0.5083], ["C", 0.1667, 1.0, 0.5083], ["C", 0.3333, 0.3333, 0.5083], ["C", 0.5, 0.6667, 0.5083], ["C", 0.5, 0.1667, 0.5083], ["C", 0.6667, 0.5, 0.5083], ["C", 0.8333, 0.8333, 0.5083], ["C", 0.6667, 1.0, 0.5083], ["C", 0.8333, 0.3333, 0.5083], ["C", 0.0, 0.6667, 0.5083], ["C", 0.0, 0.1667, 0.5083], ["Si", 0.1667, 0.5, 0.4686], ["Si", 0.3333, 0.8333, 0.4686], ["Si", 0.1667, 1.0, 0.4686], ["Si", 0.3333, 0.3333, 0.4686], ["Si", 0.5, 0.6667, 0.4686], ["Si", 0.5, 0.1667, 0.4686], ["Si", 0.6667, 0.5, 0.4686], ["Si", 0.8333, 0.8333, 0.4686], ["Si", 0.6667, 1.0, 0.4686], ["Si", 0.8333, 0.3333, 0.4686], ["Si", 0.0, 0.6667, 0.4686], ["Si", 0.0, 0.1667, 0.4686], ["C", 0.1667, 0.6667, 0.4554], ["C", 0.3333, 0.0, 0.4554], ["C", 0.1667, 0.1667, 0.4554], ["C", 0.3333, 0.5, 0.4554], ["C", 0.5, 0.8333, 0.4554], ["C", 0.5, 0.3333, 0.4554], ["C", 0.6667, 0.6667, 0.4554], ["C", 0.8333, 0.0, 0.4554], ["C", 0.6667, 0.1667, 0.4554], ["C", 0.8333, 0.5, 0.4554], ["C", 0.0, 0.8333, 0.4554], ["C", 0.0, 0.3333, 0.4554], ["Si", 0.1667, 0.6667, 0.4158], ["Si", 0.3333, 0.0, 0.4158], ["Si", 0.1667, 0.1667, 0.4158], ["Si", 0.3333, 0.5, 0.4158], ["Si", 0.5, 0.8333, 0.4158], ["Si", 0.5, 0.3333, 0.4158], ["Si", 0.6667, 0.6667, 0.4158], ["Si", 0.8333, 0.0, 0.4158], ["Si", 0.6667, 0.1667, 0.4158], ["Si", 0.8333, 0.5, 0.4158], ["Si", 0.0, 0.8333, 0.4158], ["Si", 0.0, 0.3333, 0.4158], ["C", 1.0, 0.5, 0.4028], ["C", 0.1667, 0.8333, 0.4028], ["C", 0.0, 0.0, 0.4028], ["C", 0.1667, 0.3333, 0.4028], ["C", 0.3333, 0.6667, 0.4028], ["C", 0.3333, 0.1667, 0.4028], ["C", 0.5, 0.5, 0.4028], ["C", 0.6667, 0.8333, 0.4028], ["C", 0.5, 1.0, 0.4028], ["C", 0.6667, 0.3333, 0.4028], ["C", 0.8333, 0.6667, 0.4028], ["C", 0.8333, 0.1667, 0.4028], ["Si", 1.0, 0.5, 0.3631], ["Si", 0.1667, 0.8333, 0.3631], ["Si", 0.0, 0.0, 0.3631], ["Si", 0.1667, 0.3333, 0.3631], ["Si", 0.3333, 0.6667, 0.3631], ["Si", 0.3333, 0.1667, 0.3631], ["Si", 0.5, 0.5, 0.3631], ["Si", 0.6667, 0.8333, 0.3631], ["Si", 0.5, 1.0, 0.3631], ["Si", 0.6667, 0.3333, 0.3631], ["Si", 0.8333, 0.6667, 0.3631], ["Si", 0.8333, 0.1667, 0.3631], ["C", 0.1667, 0.6667, 0.3499], ["C", 0.3333, 0.0, 0.3499], ["C", 0.1667, 0.1667, 0.3499], ["C", 0.3333, 0.5, 0.3499], ["C", 0.5, 0.8333, 0.3499], ["C", 0.5, 0.3333, 0.3499], ["C", 0.6667, 0.6667, 0.3499], ["C", 0.8333, 0.0, 0.3499], ["C", 0.6667, 0.1667, 0.3499], ["C", 0.8333, 0.5, 0.3499], ["C", 0.0, 0.8333, 0.3499], ["C", 0.0, 0.3333, 0.3499], ["H", 0.1667, 0.6667, 0.3275], ["H", 0.3333, 0.0, 0.3275], ["H", 0.1667, 0.1667, 0.3275], ["H", 0.3333, 0.5, 0.3275], ["H", 0.5, 0.8333, 0.3275], ["H", 0.5, 0.3333, 0.3275], ["H", 0.6667, 0.6667, 0.3275], ["H", 0.8333, 0.0, 0.3275], ["H", 0.6667, 0.1667, 0.3275], ["H", 0.8333, 0.5, 0.3275], ["H", 0.0, 0.8333, 0.3275], ["H", 0.0, 0.3333, 0.3275], ["Si", 0.9994, 0.4959, 0.9959], ["Si", 0.1639, 0.83, 0.0071], ["Si", 0.995, 0.0021, 0.9994], ["Si", 0.1717, 0.3322, 0.9995], ["Si", 0.3371, 0.6687, 0.9983], ["Si", 0.3309, 0.1674, 0.0077], ["Si", 0.5026, 0.5049, 0.9993], ["Si", 0.6691, 0.8336, 0.9996], ["Si", 0.5011, 0.9977, 0.9973], ["Si", 0.6608, 0.3298, 0.9987], ["Si", 0.8326, 0.6656, 0.9979], ["Si", 0.8327, 0.1692, 1.0], ["C", 0.1669, 0.6646, 0.0122], ["C", 0.3338, 0.9996, 0.0127], ["C", 0.1635, 0.1636, 0.0141], ["C", 0.335, 0.5024, 0.0128], ["C", 0.5006, 0.8338, 0.0124], ["C", 0.498, 0.3343, 0.0135], ["C", 0.6692, 0.6674, 0.0133], ["C", 0.8323, 0.0015, 0.0137], ["C", 0.6624, 0.1654, 0.0126], ["C", 0.832, 0.4979, 0.0112], ["C", 0.9986, 0.8341, 0.0126], ["C", 0.0035, 0.3338, 0.0126], ["Si", 0.1661, 0.6648, 0.0527], ["Si", 0.3343, 0.9999, 0.0539], ["Si", 0.1651, 0.1665, 0.0536], ["Si", 0.3341, 0.5015, 0.0521], ["Si", 0.501, 0.8335, 0.0519], ["Si", 0.5002, 0.3345, 0.0533], ["Si", 0.6668, 0.6666, 0.0522], ["Si", 0.8329, 0.0004, 0.0525], ["Si", 0.6664, 0.166, 0.052], ["Si", 0.8329, 0.4987, 0.0513], ["Si", 0.9985, 0.8328, 0.0531], ["Si", 0.0005, 0.3339, 0.0518], ["C", 0.1667, 0.5, 0.0658], ["C", 0.3333, 0.8333, 0.0658], ["C", 0.1667, 1.0, 0.0658], ["C", 0.3333, 0.3333, 0.0658], ["C", 0.5, 0.6667, 0.0658], ["C", 0.5, 0.1667, 0.0658], ["C", 0.6667, 0.5, 0.0658], ["C", 0.8333, 0.8333, 0.0658], ["C", 0.6667, 1.0, 0.0658], ["C", 0.8333, 0.3333, 0.0658], ["C", 0.0, 0.6667, 0.0658], ["C", 0.0, 0.1667, 0.0658], ["Si", 0.1667, 0.5, 0.1055], ["Si", 0.3333, 0.8333, 0.1055], ["Si", 0.1667, 1.0, 0.1055], ["Si", 0.3333, 0.3333, 0.1055], ["Si", 0.5, 0.6667, 0.1055], ["Si", 0.5, 0.1667, 0.1055], ["Si", 0.6667, 0.5, 0.1055], ["Si", 0.8333, 0.8333, 0.1055], ["Si", 0.6667, 1.0, 0.1055], ["Si", 0.8333, 0.3333, 0.1055], ["Si", 0.0, 0.6667, 0.1055], ["Si", 0.0, 0.1667, 0.1055], ["C", 0.1667, 0.6667, 0.1187], ["C", 0.3333, 0.0, 0.1187], ["C", 0.1667, 0.1667, 0.1187], ["C", 0.3333, 0.5, 0.1187], ["C", 0.5, 0.8333, 0.1187], ["C", 0.5, 0.3333, 0.1187], ["C", 0.6667, 0.6667, 0.1187], ["C", 0.8333, 0.0, 0.1187], ["C", 0.6667, 0.1667, 0.1187], ["C", 0.8333, 0.5, 0.1187], ["C", 0.0, 0.8333, 0.1187], ["C", 0.0, 0.3333, 0.1187], ["Si", 0.1667, 0.6667, 0.1582], ["Si", 0.3333, 0.0, 0.1582], ["Si", 0.1667, 0.1667, 0.1582], ["Si", 0.3333, 0.5, 0.1582], ["Si", 0.5, 0.8333, 0.1582], ["Si", 0.5, 0.3333, 0.1582], ["Si", 0.6667, 0.6667, 0.1582], ["Si", 0.8333, 0.0, 0.1582], ["Si", 0.6667, 0.1667, 0.1582], ["Si", 0.8333, 0.5, 0.1582], ["Si", 0.0, 0.8333, 0.1582], ["Si", 0.0, 0.3333, 0.1582], ["C", 1.0, 0.5, 0.1713], ["C", 0.1667, 0.8333, 0.1713], ["C", 0.0, 0.0, 0.1713], ["C", 0.1667, 0.3333, 0.1713], ["C", 0.3333, 0.6667, 0.1713], ["C", 0.3333, 0.1667, 0.1713], ["C", 0.5, 0.5, 0.1713], ["C", 0.6667, 0.8333, 0.1713], ["C", 0.5, 1.0, 0.1713], ["C", 0.6667, 0.3333, 0.1713], ["C", 0.8333, 0.6667, 0.1713], ["C", 0.8333, 0.1667, 0.1713], ["Si", 1.0, 0.5, 0.211], ["Si", 0.1667, 0.8333, 0.211], ["Si", 0.0, 0.0, 0.211], ["Si", 0.1667, 0.3333, 0.211], ["Si", 0.3333, 0.6667, 0.211], ["Si", 0.3333, 0.1667, 0.211], ["Si", 0.5, 0.5, 0.211], ["Si", 0.6667, 0.8333, 0.211], ["Si", 0.5, 1.0, 0.211], ["Si", 0.6667, 0.3333, 0.211], ["Si", 0.8333, 0.6667, 0.211], ["Si", 0.8333, 0.1667, 0.211], ["C", 0.1667, 0.6667, 0.2242], ["C", 0.3333, 0.0, 0.2242], ["C", 0.1667, 0.1667, 0.2242], ["C", 0.3333, 0.5, 0.2242], ["C", 0.5, 0.8333, 0.2242], ["C", 0.5, 0.3333, 0.2242], ["C", 0.6667, 0.6667, 0.2242], ["C", 0.8333, 0.0, 0.2242], ["C", 0.6667, 0.1667, 0.2242], ["C", 0.8333, 0.5, 0.2242], ["C", 0.0, 0.8333, 0.2242], ["C", 0.0, 0.3333, 0.2242], ["H", 0.1667, 0.6667, 0.2466], ["H", 0.3333, 0.0, 0.2466], ["H", 0.1667, 0.1667, 0.2466], ["H", 0.3333, 0.5, 0.2466], ["H", 0.5, 0.8333, 0.2466], ["H", 0.5, 0.3333, 0.2466], ["H", 0.6667, 0.6667, 0.2466], ["H", 0.8333, 0.0, 0.2466], ["H", 0.6667, 0.1667, 0.2466], ["H", 0.8333, 0.5, 0.2466], ["H", 0.0, 0.8333, 0.2466], ["H", 0.0, 0.3333, 0.2466], ["O", 0.9924, 0.0069, 0.9659], ["Y", 0.1952, 0.5291, 0.8167], ["Y", 0.4105, 0.749, 0.7591], ["O", 0.1392, 0.817, 0.6754], ["N", 0.4994, 0.9728, 0.7365], ["O", 0.668, 0.6829, 0.8653], ["Y", 0.6986, 0.654, 0.6824], ["O", 0.5397, 0.2347, 0.9023], ["Y", 0.3139, 0.0436, 0.8848], ["O", 0.6181, 0.0538, 0.8097], ["O", 0.646, 0.8157, 0.6684], ["N", 0.1334, 0.6936, 0.8382], ["N", 0.0558, 0.4725, 0.6672], ["Y", 0.3197, 0.9619, 0.6415], ["O", 0.7387, 0.3247, 0.8531], ["O", 0.8444, 0.7965, 0.7162], ["O", 0.2911, 0.6108, 0.608], ["Y", 0.2185, 0.6698, 0.6896], ["N", 0.3868, 0.6668, 0.7157], ["O", 0.19, 0.8318, 0.9092], ["O", 0.3327, 0.6675, 0.964], ["O", 0.574, 0.6887, 0.7751], ["O", 0.631, 0.3212, 0.9652], ["Y", 0.3403, 0.0351, 0.7587], ["Tb", 0.1845, 0.4747, 0.9397], ["N", 0.4381, 0.4938, 0.6658], ["O", 0.4126, 0.1069, 0.8399], ["N", 0.4787, 0.484, 0.9067], ["O", 0.8987, 0.6422, 0.7748], ["O", 0.4215, 0.6754, 0.8331], ["Y", 0.5544, 0.9305, 0.6927], ["O", 0.3325, 0.1684, 0.6106], ["Y", 0.068, 0.6393, 0.8829], ["Tb", 0.0443, 0.8761, 0.9357], ["Y", 0.4055, 0.8953, 0.8293], ["O", 0.4731, 0.9836, 0.9639], ["O", 0.2487, 0.6091, 0.9019], ["Y", 0.2553, 0.192, 0.8277], ["N", 0.8802, 0.1761, 0.6126], ["Tb", 0.4948, 0.3513, 0.6405], ["Y", 0.6485, 0.3189, 0.7018], ["O", 0.8078, 0.0441, 0.8561], ["O", 0.6006, 0.4913, 0.7201], ["O", 0.8591, 0.8026, 0.8215], ["Y", 0.0555, 0.8037, 0.8068], ["Y", 0.8831, 0.8964, 0.8642], ["Y", 0.0947, 0.1682, 0.7639], ["Y", 0.6928, 0.1373, 0.76], ["O", 0.8701, 0.085, 0.7712], ["Y", 0.6157, 0.6521, 0.8195], ["O", 0.5387, 0.2257, 0.7698], ["O", 0.6644, 0.3501, 0.6084], ["O", 0.6758, 0.8326, 0.6094], ["Tb", 0.8051, 0.0162, 0.9354], ["O", 0.7332, 0.4747, 0.6647], ["N", 0.8453, 0.5595, 0.9043], ["N", 0.7563, 0.1175, 0.6739], ["O", 0.6768, 0.8334, 0.9661], ["Tb", 0.6452, 0.4522, 0.8761], ["O", 0.1816, 0.0493, 0.7921], ["O", 0.5007, 0.5123, 0.6075], ["O", 0.1995, 0.3205, 0.9666], ["O", 0.8873, 0.7968, 0.6557], ["O", 0.8248, 0.174, 0.9667], ["Y", 0.9708, 0.6535, 0.644], ["O", 0.1417, 0.3137, 0.7274], ["Tb", 0.3669, 0.4535, 0.7109], ["O", 0.1896, 0.569, 0.7735], ["O", 0.8373, 0.3262, 0.794], ["Tb", 0.6747, 0.1305, 0.8762], ["Tb", 0.4291, 0.3006, 0.9356], ["O", 0.5308, 0.4207, 0.8286], ["Y", 0.6917, 0.1965, 0.6375], ["N", 0.1218, 0.2879, 0.8112], ["Tb", 0.8062, 0.3729, 0.9347], ["Y", 0.8716, 0.1567, 0.815], ["Y", 0.9621, 0.2698, 0.6975], ["Tb", 0.0967, 0.3943, 0.6297], ["O", 0.5155, 0.5047, 0.9659], ["N", 0.8274, 0.3271, 0.7277], ["O", 0.9843, 0.4961, 0.6085], ["Y", 0.6685, 0.6651, 0.9329], ["O", 0.3823, 0.8063, 0.6596], ["O", 0.4484, 0.9274, 0.8799], ["O", 0.3004, 0.8593, 0.7877], ["O", 0.5075, 0.0096, 0.6106], ["Y", 0.6137, 0.2714, 0.8141], ["Tb", 0.9596, 0.4805, 0.7627], ["Y", 0.395, 0.8382, 0.9267], ["O", 0.8778, 0.8799, 0.9123], ["O", 0.822, 0.2029, 0.9113], ["Y", 0.0494, 0.9476, 0.6957], ["O", 0.1275, 0.0265, 0.8592], ["N", 0.0126, 0.4956, 0.9609], ["Y", 0.8391, 0.9853, 0.6467], ["N", 0.1283, 0.8189, 0.6117], ["O", 0.0295, 0.1164, 0.6729], ["O", 0.1755, 0.0513, 0.7328], ["Tb", 0.735, 0.6642, 0.7514], ["O", 0.2384, 0.095, 0.9248], ["Y", 0.4785, 0.6806, 0.6379], ["O", 0.5849, 0.8185, 0.9148], ["O", 0.8492, 0.6878, 0.9643], ["N", 0.4959, 0.161, 0.6654], ["Y", 0.4637, 0.658, 0.8809]]}, "definitions": "The barrier for holes is the channel's valence edge less the insulator's, and that for electrons is the insulator's conduction edge less the channel's. By our own rule, the glass's valence edge passes over one filled level for every 20 anions, which in oxides usually puts it 0.2 to 0.7 eV under the highest, and with nitrogen can put it further. Its conduction edge passes over up to as many empty levels that are spread over fewer than ten atoms.", "run_times": ["r²SCAN and HSE06 on the channel's crystal in our DFT code (8 atoms): 8 s on 16 vCPUs (Intel Xeon).", "melt, quench and vibrations of the glass with PET-MAD, 6 runs (97 atoms): 1,461 to 2,241 s each on 4 vCPUs (AMD EPYC).", "r²SCAN relaxation of the glass in our DFT code, 6 runs (97 atoms): 212 to 545 s each on 16 vCPUs (Intel Xeon).", "levels of the glass in our DFT code, once with HSE06 and twice with dielectric-dependent PBE0, 6 runs (97 atoms): 328 to 853 s each on 16 vCPUs (Intel Xeon).", "melt and quench of the insulator on the channel with PET-MAD, 10 runs (273 atoms): 645 to 2,312 s each on 16 vCPUs (AMD EPYC, Intel Xeon).", "r²SCAN relaxation of the stack in our DFT code, 10 runs (369 atoms): 229 to 642 s each on 16 vCPUs (Intel Xeon)."]}